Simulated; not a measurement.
{"material": "amorphous SiO₂/largely crystalline HfO₂ with an oxide layer of 50% La and 50% Lu", "family": "dipole layers between amorphous silica and largely crystalline hafnia", "design": {"dopant": "La", "codopant": "Lu", "share": 50}, "added_cations_1e14_per_cm2": {"La": 3.63, "Lu": 3.63}, "method": "Learned potentials made this structure. NEP89 quenched the two films, and PET-MAD relaxed them, and then, with every mass set to 25 u, melted the middle of the stack at 5000 K, held it at 3200 K for 4.5 ps, cooled it to 1400 K in 9 ps and then to 100 K, and relaxed it. r²SCAN at 500 eV (PAW, Γ point, dipole correction) then relaxed it for up to 12 steps, towards 0.12 eV/Å. Atoms tagged 0 stayed where the potentials put them, and those tagged 2 moved as one body. The undoped stacks' and crystalline oxides' values were calculated beforehand in the DFT code, with the same PAW files. A threshold shift is the vacuum step of a blank, which is the same stack with a layer of HfO₂, less this stack's.", "check_against_measurements": "This method missed its check: for six elements, differences between mean shifts were 0.32 V off, where 0.25 was allowed and predicting no change gives 0.44. That supports a large change's direction, and not its size. The other quantities are unchecked. No measured shift was compared for Lu.", "limits": "There is no silicon channel, gate metal or fixed charge, and the layer was put at the interface by hand. The potentials have no explicit long-range electrostatics. PET-MAD's energies favour large dipoles more than r²SCAN's do, so it probably exaggerates differences between layers. The slab's free faces can set its gap. The melt's height is fixed by an assumed volume for each oxide, which the added thickness mostly repeats.", "note": "This is one small glass. Its step scatters from glass to glass by 0.6 to 1.2 V, depending on the layer, so only the mean of many is a prediction. A state's shares are as the DFT code divides it among the atoms, and another division would give other shares.", "zero_of_the_shifts": "The blank only adds HfO₂ to HfO₂, which should shift nothing, yet its vacuum step lies 0.26 ± 0.05 V from that of the stack with no layer, for an unknown cause. So the zero of these shifts is unsure by about that much, and those from the blank were mostly more negative than the measured ones.", "threshold_shift_of_all_cells_V": {"mean": -0.413, "standard_error": 0.068, "cells": 128, "mean_from_the_stack_with_no_layer": -0.148}, "r2SCAN": {"vacuum_step_hafnia_less_silica_eV": -0.609, "slab_gap_eV": 3.749, "highest_filled_state_shares": {"O": 0.93, "Si": 0.0, "Hf": 0.05, "La": 0.01, "Lu": 0.01}, "lowest_empty_state_shares": {"O": 0.42, "Si": 0.0, "Hf": 0.58, "La": 0.0, "Lu": 0.0}, "threshold_shift_V": -0.808, "largest_force_left_eV_per_angstrom": 0.066, "dopants": {"La": {"effective_coordination_number": 5.31, "oxygen_bond_angstrom": 2.426, "share_of_its_oxygens_on_Si": 0.59, "share_of_its_oxygens_on_Hf": 0.59}, "Lu": {"effective_coordination_number": 5.68, "oxygen_bond_angstrom": 2.23, "share_of_its_oxygens_on_Si": 0.59, "share_of_its_oxygens_on_Hf": 0.41}}, "Si_O_Si_bridges": 39, "oxygens_on_one_Si": 18, "O_O_bonds": 0}, "structure_from_the_learned_potentials": {"cell_angstrom": [10.5, 10.5, 30.0], "elements": "O O O O O O Si O O O O O Si Si O O Si O O Si O O Si Si O O O Si O Si Si O O O O O Si O O O Si O O Si Si Si O Si Si Si Si Si O O Si Si O O O O O Si O O Si O O O O O O O Hf O Hf Hf O Hf Hf Hf O Hf O O O O O O O Hf Hf O Hf Hf O O O O Hf O O O Hf O O O O Hf O O O O O Hf O O O Hf Hf Hf O Hf O O O Hf Hf O O O O O O O O O O Hf Hf O O O Hf O O La O O O O O La Lu O O O O La O Lu O La Lu Lu", "tags": "11011101000011110100001111110101011001101010001011111001111110011000000121112121222212212121211121221121211211122111211112222122112212222121112211111111111111111111", "positions_angstrom": [[7.31, 1.521, 15.953], [4.772, 6.657, 11.612], [5.738, 10.232, 6.6], [2.32, 7.993, 11.826], [1.024, 0.388, 16.878], [1.56, 4.334, 11.43], [6.43, 6.566, 7.829], [0.389, 6.346, 12.371], [1.25, 0.537, 7.714], [0.655, 1.933, 5.593], [3.642, 8.702, 7.039], [6.142, 5.999, 9.35], [2.805, 3.527, 10.804], [4.673, 6.104, 10.112], [10.057, 1.354, 9.461], [7.677, 2.307, 9.552], [0.728, 7.141, 8.23], [2.136, 2.33, 9.814], [9.621, 7.134, 5.683], [8.644, 1.46, 8.568], [10.139, 5.967, 7.987], [3.02, 0.403, 5.921], [6.51, 1.804, 10.61], [2.998, 1.124, 12.5], [8.317, 7.539, 13.517], [10.018, 8.548, 11.519], [4.43, 8.632, 13.272], [0.52, 4.74, 12.628], [0.461, 9.756, 5.488], [9.417, 8.661, 13.06], [0.999, 1.764, 8.75], [3.785, 4.695, 10.152], [2.16, 6.698, 7.577], [0.945, 7.243, 9.806], [7.077, 2.09, 12.047], [4.944, 6.432, 7.114], [1.363, 0.512, 6.097], [9.689, 3.916, 12.473], [8.749, 9.514, 20.995], [7.773, 0.113, 8.342], [4.515, 0.707, 9.982], [8.379, 9.39, 6.171], [6.028, 0.209, 10.369], [7.14, 9.61, 7.228], [4.124, 10.233, 6.978], [3.674, 7.267, 7.749], [3.932, 0.669, 13.778], [10.28, 2.947, 6.578], [0.813, 7.559, 11.367], [10.175, 0.477, 17.742], [4.062, 9.676, 14.461], [8.767, 2.15, 15.884], [0.294, 8.506, 13.908], [0.056, 8.493, 7.634], [9.87, 8.713, 6.181], [3.669, 7.4, 12.55], [9.112, 9.842, 17.341], [9.056, 10.186, 13.379], [4.99, 2.302, 10.114], [8.658, 1.931, 20.877], [6.832, 5.773, 15.12], [9.252, 5.818, 6.631], [8.962, 2.128, 7.116], [1.105, 4.674, 14.165], [8.064, 6.803, 14.975], [9.746, 4.379, 5.987], [3.961, 7.389, 9.344], [6.796, 8.162, 7.892], [7.65, 5.815, 7.036], [4.055, 0.388, 8.472], [0.745, 3.134, 7.893], [3.441, 0.323, 11.133], [5.215, 6.714, 22.982], [1.791, 1.459, 20.936], [3.822, 2.401, 17.32], [10.457, 6.046, 19.741], [5.214, 2.83, 24.455], [6.823, 9.102, 20.531], [3.464, 4.126, 24.085], [3.554, 7.606, 20.137], [1.715, 2.83, 24.458], [6.966, 9.377, 24.083], [10.465, 0.347, 22.697], [6.965, 2.876, 22.501], [1.457, 0.914, 12.915], [5.217, 8.082, 24.453], [5.214, 0.022, 24.507], [3.33, 5.588, 19.902], [3.463, 2.875, 22.5], [0.126, 9.199, 20.654], [3.465, 9.376, 24.083], [10.204, 8.11, 19.166], [6.962, 4.126, 24.085], [0.017, 2.326, 20.4], [9.843, 1.768, 14.771], [0.256, 4.012, 19.523], [3.465, 0.348, 22.693], [3.715, 0.456, 17.949], [8.713, 6.712, 22.983], [10.468, 8.126, 22.497], [1.476, 7.072, 20.851], [6.899, 0.368, 19.454], [10.465, 9.374, 24.084], [7.688, 3.813, 18.848], [3.466, 5.599, 22.696], [8.689, 6.319, 20.861], [4.982, 1.758, 20.859], [1.714, 6.712, 22.981], [8.777, 6.028, 18.342], [2.186, 9.426, 19.786], [2.294, 2.998, 16.183], [8.715, 8.081, 24.454], [8.714, 0.023, 24.512], [6.822, 2.384, 19.986], [5.773, 2.394, 18.062], [10.491, 0.531, 19.338], [10.466, 2.874, 22.503], [6.711, 3.901, 16.954], [3.508, 0.525, 19.992], [3.915, 3.933, 20.618], [8.537, 3.756, 16.0], [5.216, 1.463, 22.982], [3.466, 8.125, 22.498], [1.714, 5.272, 24.508], [5.214, 5.272, 24.51], [9.456, 7.665, 17.294], [1.715, 1.462, 22.985], [8.716, 2.831, 24.458], [5.464, 6.997, 20.801], [9.54, 1.941, 17.385], [8.711, 5.272, 24.511], [6.963, 5.598, 22.695], [7.736, 7.975, 16.112], [6.968, 8.127, 22.497], [1.714, 8.08, 24.452], [6.967, 0.35, 22.695], [1.716, 0.021, 24.51], [7.069, 5.893, 19.547], [10.464, 4.126, 24.087], [4.738, 9.512, 20.427], [5.81, 4.27, 20.423], [3.186, 2.804, 19.132], [8.717, 1.463, 22.986], [10.462, 5.598, 22.697], [5.104, 9.456, 15.662], [6.722, 10.158, 17.217], [7.092, 8.017, 18.934], [3.827, 7.854, 18.178], [4.888, 3.648, 15.981], [5.997, 5.556, 17.818], [3.219, 6.327, 13.655], [0.317, 4.282, 16.798], [2.353, 9.206, 17.419], [0.696, 8.269, 16.492], [2.846, 5.847, 16.064], [9.581, 6.341, 15.534], [3.328, 2.737, 12.192], [9.317, 1.748, 12.285], [2.619, 9.284, 15.128], [0.651, 10.445, 14.704], [0.703, 6.118, 17.904], [4.934, 6.872, 16.284], [1.302, 6.921, 14.885], [3.209, 4.301, 14.708]]}, "structure_after_r2SCAN": {"cell_angstrom": [10.5, 10.5, 30.0], "elements": "O O O O O O Si O O O O O Si Si O O Si O O Si O O Si Si O O O Si O Si Si O O O O O Si O O O Si O O Si Si Si O Si Si Si Si Si O O Si Si O O O O O Si O O Si O O O O O O O Hf O Hf Hf O Hf Hf Hf O Hf O O O O O O O Hf Hf O Hf Hf O O O O Hf O O O Hf O O O O Hf O O O O O Hf O O O Hf Hf Hf O Hf O O O Hf Hf O O O O O O O O O O Hf Hf O O O Hf O O La O O O O O La Lu O O O O La O Lu O La Lu Lu", "tags": "11011101000011110100001111110101011001101010001011111001111110011000000121112121222212212121211121221121211211122111211112222122112212222121112211111111111111111111", "positions_angstrom": [[7.51, 1.966, 16.048], [4.835, 6.699, 11.6], [5.738, 10.232, 6.6], [2.441, 8.099, 11.745], [1.289, 0.754, 16.862], [1.453, 4.363, 11.345], [6.43, 6.566, 7.829], [0.515, 6.502, 12.359], [1.25, 0.537, 7.714], [0.655, 1.933, 5.593], [3.642, 8.702, 7.039], [6.142, 5.999, 9.35], [2.745, 3.608, 10.761], [4.683, 6.125, 10.113], [10.059, 1.345, 9.447], [7.702, 2.336, 9.538], [0.728, 7.141, 8.23], [2.136, 2.368, 9.789], [9.621, 7.134, 5.683], [8.644, 1.46, 8.568], [10.139, 5.967, 7.987], [3.02, 0.403, 5.921], [6.514, 1.88, 10.59], [3.086, 1.281, 12.485], [8.474, 7.716, 13.446], [10.132, 8.703, 11.425], [4.588, 8.887, 13.065], [0.542, 4.89, 12.612], [0.461, 9.756, 5.488], [9.539, 8.864, 12.964], [0.999, 1.764, 8.75], [3.743, 4.763, 10.131], [2.16, 6.698, 7.577], [0.988, 7.26, 9.792], [7.045, 2.22, 12.027], [4.944, 6.432, 7.114], [1.363, 0.512, 6.097], [9.653, 4.156, 12.565], [9.007, 9.995, 20.919], [7.773, 0.113, 8.342], [4.533, 0.781, 9.959], [8.379, 9.39, 6.171], [6.035, 0.281, 10.386], [7.14, 9.61, 7.228], [4.124, 10.233, 6.978], [3.674, 7.267, 7.749], [4.163, 0.902, 13.67], [10.28, 2.947, 6.578], [0.912, 7.692, 11.328], [10.432, 0.868, 17.707], [4.294, 9.893, 14.318], [9.001, 2.516, 15.91], [0.442, 8.739, 13.774], [0.056, 8.493, 7.634], [9.87, 8.713, 6.181], [3.808, 7.593, 12.496], [9.378, 10.25, 17.23], [9.116, 10.364, 13.302], [5.021, 2.375, 10.028], [8.899, 2.4, 20.784], [7.106, 6.039, 15.22], [9.252, 5.818, 6.631], [8.962, 2.128, 7.116], [1.269, 4.831, 14.07], [8.302, 7.092, 14.966], [9.746, 4.379, 5.987], [3.961, 7.389, 9.344], [6.796, 8.162, 7.892], [7.65, 5.815, 7.036], [4.055, 0.388, 8.472], [0.745, 3.134, 7.893], [3.447, 0.453, 11.11], [5.456, 7.197, 22.888], [2.034, 1.924, 20.842], [4.132, 2.8, 17.243], [10.677, 6.506, 19.68], [5.456, 3.313, 24.361], [7.092, 9.616, 20.442], [3.706, 4.609, 23.991], [3.787, 8.035, 20.05], [1.956, 3.314, 24.363], [7.207, 9.86, 23.988], [10.706, 0.83, 22.602], [7.206, 3.359, 22.406], [1.581, 1.061, 12.972], [5.459, 8.565, 24.359], [5.456, 0.505, 24.413], [3.535, 6.012, 19.785], [3.704, 3.358, 22.406], [0.385, 9.672, 20.567], [3.706, 9.859, 23.988], [10.448, 8.579, 19.091], [7.204, 4.609, 23.991], [0.25, 2.781, 20.309], [9.954, 1.928, 14.771], [0.531, 4.48, 19.466], [3.706, 0.831, 22.599], [4.067, 0.845, 17.85], [8.954, 7.195, 22.889], [10.71, 8.61, 22.402], [1.728, 7.537, 20.769], [7.123, 0.827, 19.314], [10.706, 9.857, 23.99], [7.958, 4.29, 18.771], [3.707, 6.082, 22.602], [8.924, 6.797, 20.792], [5.221, 2.213, 20.764], [1.956, 7.195, 22.886], [8.991, 6.506, 18.305], [2.45, 9.87, 19.653], [2.576, 3.202, 16.061], [8.957, 8.564, 24.36], [8.956, 0.506, 24.418], [7.062, 2.852, 19.866], [6.0, 2.949, 18.021], [10.728, 0.944, 19.3], [10.707, 3.357, 22.409], [7.012, 4.386, 16.853], [3.767, 0.953, 19.899], [4.143, 4.368, 20.502], [8.88, 4.128, 15.953], [5.457, 1.946, 22.888], [3.707, 8.608, 22.404], [1.956, 5.755, 24.414], [5.456, 5.755, 24.415], [9.75, 8.066, 17.221], [1.956, 1.945, 22.89], [8.958, 3.314, 24.364], [5.673, 7.42, 20.722], [9.828, 2.349, 17.382], [8.952, 5.755, 24.417], [7.205, 6.081, 22.601], [8.046, 8.341, 16.021], [7.21, 8.61, 22.403], [1.956, 8.564, 24.358], [7.209, 0.833, 22.601], [1.957, 0.505, 24.416], [7.277, 6.355, 19.49], [10.705, 4.609, 23.993], [4.982, 9.951, 20.348], [6.034, 4.723, 20.344], [3.406, 3.218, 19.01], [8.958, 1.947, 22.892], [10.704, 6.082, 22.603], [5.352, 9.62, 15.494], [6.934, 10.392, 17.096], [7.309, 8.506, 18.866], [4.061, 8.222, 18.073], [5.111, 4.176, 15.908], [6.215, 6.003, 17.785], [3.422, 6.632, 13.727], [0.692, 4.633, 16.813], [2.654, 9.62, 17.292], [0.952, 8.688, 16.327], [2.817, 5.951, 16.037], [9.836, 6.66, 15.481], [3.357, 2.894, 12.136], [9.284, 1.976, 12.356], [2.856, 9.552, 15.012], [0.752, 10.612, 14.742], [0.889, 6.594, 17.837], [4.933, 7.015, 16.226], [1.431, 7.168, 14.782], [3.367, 4.476, 14.573]]}, "run_times": ["melt and quench of 2 cells with the learned potential PET-MAD, 64 runs (164 atoms): 2,017 to 5,329 s each on 4 vCPUs (AMD EPYC, Intel Xeon).", "r²SCAN relaxation, 128 runs (164 atoms): 129 to 757 s each on 16 vCPUs (AMD EPYC, Intel Xeon).", "HSE06 single point, 4 runs (164 atoms): 446 to 732 s each on 16 vCPUs (AMD EPYC, Intel Xeon)."]}